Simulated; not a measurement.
{"material": "amorphous C₈₉Si₁₁ at 3.146 g/cm³", "nominal_atomic_percent": {"C": 89.0, "Si": 11.0}, "how_its_cells_were_made": "Learned potentials (NEPs) cooled 6 melts of about 100 atoms (starting temperature 5000 to 5500 K) at 11 to 780 K/ps, at the stated density. Of several coolings of each, the amorphous one of lowest energy was annealed by the learned potential PET-MAD. The amorphous ones were 6 from NEP89. VASP, in r²SCAN+rVV10 without spin, then relaxed each glass's atoms at 0 K. Springs hindered gas molecules from forming while it was hot. The density is an input. So fast a quench leaves far more dangling bonds than a real film has, and the composition may really crystallise or unmix.", "cell": "Number 2 of 6. One cell's values scatter about the glass's.", "atoms_in_the_cell": {"C": 89, "Si": 11}, "structure": {"method": "A learned potential's quench, last relaxed in r²SCAN+rVV10 by our DFT code.", "cubic_cell_side_angstrom": 8.993, "positions_angstrom": {"C": [[4.28, 2.72, 4.0], [8.13, 0.1, 2.69], [6.7, 1.81, 5.96], [7.41, 3.57, 4.25], [6.6, 8.35, 7.45], [5.55, 3.9, 5.81], [1.45, 8.98, 0.7], [8.79, 5.59, 5.0], [1.7, 3.42, 7.88], [7.25, 3.02, 1.33], [8.72, 6.1, 8.92], [7.0, 3.33, 5.76], [2.94, 2.11, 3.53], [7.04, 7.54, 1.15], [5.31, 8.95, 3.02], [8.68, 5.12, 6.42], [1.97, 6.62, 5.72], [1.83, 6.2, 3.66], [7.8, 4.47, 1.7], [7.91, 1.04, 6.47], [8.64, 1.36, 3.28], [5.31, 1.42, 6.9], [8.98, 8.05, 2.96], [1.28, 3.95, 4.62], [0.65, 0.82, 4.5], [1.02, 3.31, 2.28], [8.02, 3.93, 6.7], [2.08, 3.42, 3.32], [5.0, 1.03, 0.68], [1.06, 5.85, 2.38], [8.3, 4.88, 0.34], [1.63, 0.97, 1.63], [6.54, 1.38, 4.59], [2.33, 0.51, 6.99], [3.88, 7.98, 5.08], [2.74, 1.49, 5.98], [3.08, 8.72, 7.88], [0.11, 8.62, 0.15], [3.87, 1.75, 1.14], [5.33, 4.99, 1.22], [5.95, 7.48, 3.3], [5.35, 8.87, 6.76], [2.57, 8.22, 0.12], [8.1, 0.69, 0.55], [3.14, 4.68, 2.52], [4.67, 6.24, 0.66], [5.21, 8.5, 5.31], [0.28, 1.26, 5.97], [7.19, 0.04, 1.58], [5.25, 4.44, 7.22], [7.89, 8.42, 6.73], [6.58, 6.74, 2.35], [3.23, 5.63, 3.6], [0.99, 0.34, 6.93], [5.62, 0.49, 4.32], [6.13, 7.34, 4.82], [5.47, 5.92, 7.03], [3.67, 3.12, 0.74], [0.06, 4.49, 2.61], [1.33, 5.5, 4.88], [4.52, 2.96, 5.29], [4.35, 8.12, 7.58], [8.46, 2.12, 0.88], [3.5, 6.69, 5.72], [5.96, 0.85, 1.9], [0.5, 8.28, 4.3], [6.4, 2.3, 2.4], [6.17, 4.41, 3.58], [5.63, 1.79, 8.42], [0.2, 8.31, 7.57], [5.22, 3.29, 2.96], [2.35, 1.05, 4.53], [2.93, 8.56, 4.15], [4.36, 4.02, 1.9], [3.7, 8.85, 2.79], [8.72, 4.34, 4.08], [3.06, 1.21, 2.26], [4.11, 6.68, 7.09], [4.01, 2.15, 6.37], [5.98, 6.15, 5.63], [8.53, 7.26, 0.81], [6.55, 5.24, 2.28], [0.2, 7.01, 2.1], [7.33, 2.17, 3.62], [0.48, 1.95, 2.05], [1.77, 7.55, 4.41], [2.2, 5.37, 1.44], [4.05, 5.66, 4.66], [5.46, 5.04, 4.82]], "Si": [[2.9, 6.24, 8.86], [5.91, 7.12, 8.58], [0.81, 6.41, 7.41], [7.14, 0.92, 8.13], [6.04, 3.67, 8.85], [8.81, 3.41, 8.33], [1.93, 3.73, 0.67], [1.34, 2.81, 6.16], [4.09, 8.0, 1.14], [3.63, 3.42, 7.8], [8.05, 7.38, 5.16]]}}, "density": {"method": "It's an input.", "g_per_cm3": 3.15}, "pressure": {"method": "The static pressure at that density, in r²SCAN+rVV10 by our DFT code.", "known_error": "It was within 1.5 GPa of VASP's in 19 films. It depends on the quench, and isn't a prediction of a deposited film's stress.", "gpa": 4.9}, "thermal_conductivity": {"method": "Calculated by the harmonic theory of Allen and Feldman, in r²SCAN+rVV10 without spin, by our plane-wave PAW DFT code. That relaxed the cell's atoms again at its volume, to 0.003 eV/Å, and found its force constants by perturbation theory, at 500 eV and the k-point (¼, ¼, ¼). They were interpolated to 4×4×4 wavevectors. The long-ranged forces of the Born charges are left out in this cell, where the filled and empty levels at that k-point, which may be a defect's, lie within 0.5 eV, and the levels there are smeared by 0.05 eV. A mode's diffusivity sums its couplings to the others by the heat flux, and we gave that sum's delta function a Gaussian's standard deviation of 2.7 meV, which is four spacings of the lower half of the modes. The modes have Bose–Einstein statistics, and the structure is frozen at every temperature. Anharmonicity, the long free paths of sound waves, any electrons' heat and a film's interfaces are left out.", "known_error": "It failed its check, and can read far too low. For 17 films of silicon nitride, silicon and carbon at room temperature, it gave a median 0.7 of the measured value, and 0.4 to 1.0 for eight in ten. It told them apart no better than one constant does. Hydrogenated silicon came out at a third of the measured value, and a bulk diamond-like carbon at under a tenth. Three carbon films read 0.8 to 1.5 at room temperature, and 0.4 to 0.9 at 100 K.", "cautions": ["Some of these results are doubtful; see the notes after them."], "at_300_k_w_per_m_k": 1.73, "along_x_y_and_z_at_300_k_w_per_m_k": [1.79, 1.72, 1.67], "by_temperature_w_per_m_k": {"100 K": 0.432, "150 K": 0.802, "200 K": 1.16, "250 K": 1.47, "300 K": 1.73, "400 K": 2.11, "500 K": 2.35, "600 K": 2.51}, "notes_on_the_results": {"cautions": ["In this cell, halving or doubling the Gaussian changes the value at 300 K by 13%.", "In this cell, halving or doubling the Gaussian changes the value at 100 K by 38%."]}}, "run_times": ["r²SCAN+rVV10 relaxation, perturbation theory and Allen–Feldman sums in our DFT code (100 atoms): 338 s on 16 vCPUs (AMD EPYC)."]}